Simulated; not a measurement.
{"formula": "Ba2La2Se5", "space_group": "Cmce", "property": "spin–orbit splittings at the band edges", "method": {"name": "r²SCAN with spin–orbit coupling", "program": "dft", "known_error": "In our tests on 11 semiconductors with no atom heavier than tellurium, r²SCAN's split-off energies were typically 5% under the measured ones (in Carrier and Wei, arXiv:cond-mat/0403409), while its gaps are usually too narrow, and its spin splittings have had only one test against measurement (Sakano et al., arXiv:1205.3005)."}, "notes": ["The bands, and so the gap, were made self-consistent with spin–orbit coupling, with no atom moved.", "The crystal has an inversion, which with time reversal keeps every level twofold, so no band's spins are split.", "Coordinates of k are in the reciprocal axes of the conventional cell.", "The remaining notes are on the crystal's structure and ground state.", "The gap in r²SCAN+rVV10 is typically 20 to 30% too narrow, by our tests."], "structure": {"cell": {"a": 15.768, "b": 8.296, "c": 8.306}, "sites": [["Ba", "8d", 0.2, 0, 0], ["La", "8f", 0, 0.1594, 0.3401], ["Se", "4a", 0, 0, 0], ["Se", "16g", 0.1266, 0.1526, 0.6508]], "relaxed_in": "r²SCAN+rVV10", "starting_structure": "a calculated one from the Alexandria database"}, "values": {"r²SCAN_gap_without_the_coupling_eV": 1.76, "r²SCAN_gap_with_the_coupling_eV": 1.64, "valence_top_at": "Γ", "conduction_bottom_at": "zone-boundary point k = (1, 0, 0)", "valence_split_off_energy_eV": 0.43, "valence_spin_splitting_meV": 0, "valence_spin_splitting_coefficient_α_eV_Å": 0, "conduction_spin_splitting_meV": 0, "conduction_spin_splitting_coefficient_α_eV_Å": 0}, "ground_state": {"method": "r²SCAN+rVV10", "program": "dft", "energy_above_hull_meV_per_atom": 6, "magnetic_order": "none"}, "notes_on_the_results": {"notes": ["Without the coupling, the valence edge at Γ has three levels within 183 meV. With it, the second pair of levels there lies 112 meV lower than the first, and the third 503 meV lower. That fits one threefold level which the crystal field has split, with a split-off energy of 426 meV, though the levels' orbitals weren't examined.", "Without the coupling, the conduction edge isn't a threefold level that lies clear of the other bands, so it gets no split-off energy."]}, "run_times": {"this_property": ["r²SCAN single point, 2 runs (18 atoms): 17 s (3×3×3 k-mesh) and 35 s (90 k-points) on 4 vCPUs (AMD EPYC).", "r²SCAN single point with band energies, 2 runs (18 atoms, 3×3×3 k-mesh): 11 s (bands at 18 k-points) and 18 s (bands at 47 k-points) on 16 vCPUs (AMD EPYC).", "r²SCAN+SOC single point with band energies (18 atoms, 3×3×3 k-mesh, with a search for the band edges over many further k-points): 35 s on 16 vCPUs (AMD EPYC).", "Together these used 21 vCPU-minutes."]}}